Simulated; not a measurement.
{"formula": "Ra2CuO2Cl", "space_group": "R-3m", "property": "band gap", "method": {"name": "HSE06, without phonons or spin–orbit coupling, but for the values that name the coupling", "program": "dft", "known_error": "In our tests on 80 compounds of Cu or Ag, HSE06 missed the measured gap by 0.35 eV on average, and was usually too narrow."}, "notes": ["The change that spin–orbit coupling makes to the gap is from HSE06 made self-consistent with it.", "Coordinates of k are in the reciprocal axes of the conventional cell.", "The remaining notes are on the crystal's structure and ground state.", "Nearly all the compounds of Ra from which the hull is built are copies of like elements' compounds, so a missing competing phase is likelier than usual."], "structure": {"cell": {"a": 4.407, "c": 28.557}, "sites": [["Ra", "6c", 0, 0, 0.2458], ["Cu", "3a", 0, 0, 0], ["O", "6c", 0, 0, 0.0625], ["Cl", "3b", 0, 0, 0.5]], "relaxed_in": "r²SCAN+rVV10", "starting_structure": "a calculated one, made by putting other elements into a structure from the Materials Project or the Crystallography Open Database, with its cell estimated from like compounds, by learned potentials and a fit to DFT's volumes"}, "values": {"band_gap_eV": 3.55, "gap_type": "indirect", "valence_top_at": "zone-boundary point k = (0.5, 0, 0.5)", "conduction_bottom_at": "Γ", "least_direct_gap_eV": 3.75, "least_direct_gap_at": "zone-boundary point k = (0.5, 0, 0.5)", "band_gap_with_spin_orbit_eV": 3.52, "least_direct_gap_with_spin_orbit_eV": 3.72}, "ground_state": {"method": "r²SCAN+rVV10", "program": "dft", "energy_above_hull_meV_per_atom": 0, "band_gap_eV": 2.25, "band_gap_with_spin_orbit_eV": 2.24, "magnetic_order": "none"}, "run_times": {"this_property": ["HSE06 single point with band energies (6 atoms, 50 k-points, bands at 3 k-points): 7 s on 16 vCPUs (AMD EPYC).", "HSE06 single point (6 atoms, 32 k-points): 5 s on 16 vCPUs (AMD EPYC).", "HSE06+SOC single point (6 atoms, 32 k-points): 1.7 min on 16 vCPUs (AMD EPYC).", "Together these used 30 vCPU-minutes."]}}